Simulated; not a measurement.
{"formula": "Co4Pt3", "space_group": "I4/mmm", "property": "a calculation that gave no result", "of": {"calculation": "quasi-harmonic phonons", "settings": {"functional": "r2SCAN", "axes": true}}, "method": {"name": "quasi-harmonic phonons, for the crystal as relaxed in r²SCAN", "program": "dft"}, "notes": ["The remaining notes are on the crystal's structure and ground state.", "r²SCAN puts the magnetic metals Cr, Fe and Co too low in energy beside many of their compounds, so one that has been made can seem unstable, most of all where that element is among its competing phases.", "r²SCAN can give a metal moments that are too large, or that the real one lacks, and can choose the wrong order."], "structure": {"cell": {"a": 2.675, "c": 25.184}, "sites": [["Co", "4e", 0, 0, 0.1354], ["Co", "4e", 0, 0, 0.4263], ["Pt", "2a", 0, 0, 0], ["Pt", "4e", 0, 0, 0.2924]], "relaxed_in": "r²SCAN", "starting_structure": "a calculated one from the Alexandria database"}, "ground_state": {"method": "r²SCAN", "program": "dft", "energy_above_hull_meV_per_atom": 71, "magnetic_order": "ferromagnetic"}, "notes_on_the_results": {"notes": ["The expansion isn't settled, since a deformation that keeps the crystal's symmetry lowers its energy, or costs next to nothing, at rest or under a slight strain. In a magnet that may only mean that small strains put the electrons in another state."]}, "run_times": {"this_calculation": ["The learned potential PET-OMat, relaxation, and quasi-harmonic phonons in supercells (7-atom unit cell): 81 s on 4 vCPUs (Intel Xeon).", "r²SCAN single point, 11 runs (7 atoms, 968 k-points, spin-polarised): 56 s to 2.0 min each on 4 vCPUs (Intel Xeon), summing to 14 min.", "Together these used 63 vCPU-minutes."]}}